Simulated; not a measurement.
{"formula": "MgHgSe2", "space_group": "Pna2_1", "property": "Bader charges", "method": {"name": "r²SCAN+rVV10, with Bader's analysis of the density", "program": "our DFT code", "known_error": "In our tests on over 100 crystals, our DFT code's and VASP's mean charges of an element differed by 0.01 e in the median, and by about 0.3 e at most, in perchlorates, where our DFT code's match a calculation with all the electrons."}, "notes": ["A Bader charge is not an oxidation state: in a salt it's usually smaller, and in an alloy it also counts how the atoms share the space.", "Our own script averages the atoms' charges, and gives any maximum of the density on a bond between two like atoms of a non-metal or metalloid to those atoms.", "The values leave out spin–orbit coupling.", "The remaining notes are on the crystal's structure and ground state.", "The gap in r²SCAN+rVV10 is typically 20 to 30% too narrow, by our tests."], "structure": {"cell": {"a": 7.405, "b": 8.5, "c": 6.979}, "sites": [["Mg", "4a", 0.084, 0.1243, 0], ["Hg", "4a", 0.0863, 0.6238, 0.0024], ["Se", "4a", 0.0766, 0.119, 0.3673], ["Se", "4a", 0.0884, 0.6323, 0.3841]], "relaxed_in": "r²SCAN+rVV10", "starting_structure": "a calculated one from the Alexandria database"}, "values": {"mean_charges_e": {"Mg": 1.65, "Hg": 0.45, "Se": -1.05}, "mean_basin_volumes_Å3": {"Mg": 6.8, "Hg": 26.8, "Se": 38.1}}, "ground_state": {"method": "r²SCAN+rVV10", "program": "our DFT code", "energy_above_hull_meV_per_atom": 37, "magnetic_order": "none"}, "run_times": {"this_property": ["Our DFT code, r²SCAN+rVV10 single point with Bader charges (16 atoms, 96 k-points): 25 s on 16 vCPUs (AMD EPYC)."]}}